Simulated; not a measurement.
{"formula": "PdAu6", "space_group": "R-3m", "property": "Mössbauer parameters", "of": {"nucleus": "197Au"}, "method": {"name": "r²SCAN", "program": "dft", "known_error": "Those of linear gold(I) were 11 to 38% too small, and those of square-planar gold(III) up to 1.9 mm/s off, most of all where the measured one is near zero."}, "notes": ["Spin–orbit coupling is left out, which can move the gradients at and beside Au. In our tests it moved some heavy elements' by next to nothing, and Bi's in Bi₂Se₃ by over half."], "structure": {"cell": {"a": 4.597, "c": 19.765}, "sites": [["Pd", "3a", 0, 0, 0], ["Au", "6c", 0, 0, 0.1417], ["Au", "6c", 0, 0, 0.2857], ["Au", "6c", 0, 0, 0.4269]], "relaxed_in": "r²SCAN", "starting_structure": "a calculated one from the Alexandria database"}, "values": {"sites": {"Au1": {"isomer_shift_mm_per_s": null, "quadrupole_splitting_mm_per_s": -0.05, "Vzz_1e21_V_per_m2": -0.52, "asymmetry": 0, "Vzz_axis": "along c (along its bonds to Au and Pd)"}, "Au2": {"isomer_shift_mm_per_s": null, "quadrupole_splitting_mm_per_s": 0.13, "Vzz_1e21_V_per_m2": 1.23, "asymmetry": 0, "Vzz_axis": "along c (towards a neighbouring Au)"}, "Au3": {"isomer_shift_mm_per_s": null, "quadrupole_splitting_mm_per_s": 0.15, "Vzz_1e21_V_per_m2": 1.45, "asymmetry": 0, "Vzz_axis": "along c (towards a neighbouring Au)"}}}, "ground_state": {"method": "r²SCAN", "program": "dft", "energy_above_hull_meV_per_atom": 25, "magnetic_order": "none"}, "notes_on_the_results": {"notes": ["The parameters are for atoms at rest. Velocities are for the γ ray of 77.3 keV. The splitting has the sign of eQVzz, for the ground level's tabulated quadrupole moment Q of +547 mb (Stone, IAEA, INDC(NDS)-0833, 2021). A site's number counts its element's sites in the structure's order.", "At Au1 the isomer shift comes out as −0.32 mm/s.", "At Au2 the isomer shift comes out as −0.15 mm/s.", "At Au3 the isomer shift comes out as −0.50 mm/s.", "By Löwdin's projections in the DFT code, Au1's d orbitals hold 9.77 electrons, and dxy + dx²−y² − (dxz + dyz)/2 − dz² is 0.00, with z along the axis of Vzz; Au2's d orbitals hold 9.76 electrons, and dxy + dx²−y² − (dxz + dyz)/2 − dz² is 0.00, with z along the axis of Vzz; Au3's d orbitals hold 9.76 electrons, and dxy + dx²−y² − (dxz + dyz)/2 − dz² is 0.00, with z along the axis of Vzz. These counts move charge from anions to cations, so they compare only between sites with like neighbours, and to about 0.03 electron. A positive imbalance makes Vzz more positive, but uneven p orbitals, which aren't counted, often outweigh it.", "The isomer shift is against a source in Pt, from the density at the nucleus by a straight line that is fitted to the measured shifts of 12 sites. It misses those by nearly a fifth of their range, so the shift isn't given as a value."]}, "run_times": {"this_property": ["r²SCAN single point with electric field gradients (7 atoms, 4,000 k-points): 57 s on 4 vCPUs (Intel Xeon).", "r²SCAN single point with electric field gradients on a coarser k-mesh as a check (7 atoms, 1,568 k-points): 57 s on 4 vCPUs (Intel Xeon).", "r²SCAN single point (7 atoms, 864 k-points): 20 s on 4 vCPUs (AMD EPYC).", "Together these used 8.9 vCPU-minutes."]}}